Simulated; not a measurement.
{"formula": "C9H6N2O2S", "space_group": "P-1", "property": "refractive index and optical absorption", "method": {"name": "r²SCAN+rVV10 by independent particles, moved to HSE06's gap, without excitons, local fields, phonons or spin–orbit coupling", "program": "dft", "known_error": "In our tests on three crystals of molecules or rare-gas atoms the refractive index was 6 to 9% too high, partly because their relaxed cells are denser than the measured ones."}, "notes": ["Local fields, which are strong in a molecule or a molecular ion, would lower the index most along its bonds, and can halve the birefringence, though they hardly changed a carbonate's.", "The onsets rest on HSE06's gap, which is too narrow in such crystals, and leave out excitons, which lower a real edge and so take back much of that error, or reverse it. In our two tests, that gap lay 0.3 and 0.4 eV above the measured edge of absorption.", "Coordinates of k are in the reciprocal axes of the conventional cell.", "The remaining notes are on the crystal's structure and ground state.", "In a crystal of molecules, the gap in r²SCAN+rVV10 was typically 35 to 45% narrower than by G₀W₀ in our tests."], "values": {"refractive_index_at_long_wavelengths": 1.92, "electronic_permittivity": 3.8, "refractive_index_at_589_nm": 2.05, "refractive_index_at_589_nm_by_polarisation": {"at 47° from a": 1.53, "at 42° from c": 2.02, "another way at 47° from a": 2.59}, "birefringence_at_long_wavelengths": 0.785, "birefringence_at_589_nm": 1.06, "abbe_number": 7.4, "onset_of_direct_absorption_at_1_per_μm_eV": 3.03, "onset_above_band_gap_eV": 0.06, "onset_of_direct_absorption_at_10_per_μm_eV": 3.1, "direct_absorption_at_589_nm_per_μm": 0, "efficiency_of_an_ideal_solar_cell_0.5_μm_thick_by_direct_absorption_percent": 4.3}, "structure": {"cell": {"a": 4.856, "b": 8.854, "c": 10.457, "alpha": 108.23, "beta": 94.72, "gamma": 98.36}, "sites": [["C", "2i", 0.0471, 0.214, 0.4358], ["C", "2i", 0.0896, 0.0226, 0.1801], ["C", "2i", 0.0939, 0.7713, 0.6807], ["C", "2i", 0.2161, 0.0976, 0.4204], ["C", "2i", 0.2367, 0.9989, 0.2904], ["C", "2i", 0.2734, 0.6526, 0.669], ["C", "2i", 0.2844, 0.3626, 0.0142], ["C", "2i", 0.3849, 0.4883, 0.2496], ["C", "2i", 0.4293, 0.6334, 0.7735], ["H", "2i", 0.0205, 0.2917, 0.5353], ["H", "2i", 0.0857, 0.5478, 0.1235], ["H", "2i", 0.1038, 0.9487, 0.0771], ["H", "2i", 0.2921, 0.5753, 0.5677], ["H", "2i", 0.329, 0.0853, 0.5092], ["H", "2i", 0.3634, 0.9049, 0.2733], ["O", "2i", 0.1753, 0.3396, 0.8984], ["O", "2i", 0.3647, 0.587, 0.358], ["N", "2i", 0.0704, 0.8654, 0.8071], ["N", "2i", 0.231, 0.4746, 0.1284], ["S", "2i", 0.4592, 0.7457, 0.9462]], "relaxed_in": "r²SCAN+rVV10", "starting_structure": "a measured one from the Crystallography Open Database"}, "ground_state": {"method": "r²SCAN+rVV10", "program": "dft", "energy_above_hull_meV_per_atom": 225, "magnetic_order": "none"}, "notes_on_the_results": {"notes": ["Every transition is moved up by 0.69 eV, which makes the least direct gap 2.97 eV, as in HSE06. That is also its band gap.", "The transition across r²SCAN+rVV10's least direct gap, at the zone-boundary point k = (0.5, −0.5, 0), is forbidden or nearly so: its Kane energy 2|p|²/m is under 0.01 eV. The first transition at that point whose mean Kane energy is 1 eV or more lies 0.10 eV higher.", "Some polarisation reaches 1 per μm at 3.00 eV, and each has done so by 4.16 eV. But they don't all reach it at once until 4.35 eV.", "Up to 10 eV, the mean ε₂, smoothed by 0.1 eV, has peaks of 6.6 at 3.4 eV, 2.4 at 5.0 eV, 3.8 at 6.6 eV and 1.8 at 9.7 eV.", "The mean indices, the absorption, its onsets and the efficiency are from n and k averaged over the three principal polarisations, whose permittivities are the eigenvalues of the complex tensor. The electronic permittivity is the mean of those eigenvalues in the static limit, and so needn't be the mean index squared.", "Sunlight (AM1.5G) offers 2.1 mA/cm² above the band gap of 2.97 eV, of which a film 500 nm thick on a mirror, with no reflection at its front, absorbs 1.8. With only the radiative loss of a perfect absorber with that gap, a film's efficiency would be 4.3%.", "The remaining notes are on the crystal's structure and ground state.", "Its volume ends 7% smaller than in the measured structure from which it began. The calculation leaves out thermal and zero-point expansion."]}, "run_times": {"this_property": ["HSE06 single point with band energies (40 atoms, 30 k-points, bands at 7 k-points): 23 s on 32 vCPUs (AMD EPYC).", "r²SCAN+rVV10 single point with independent-particle optics (40 atoms, 48 k-points, 24-point k-mesh for the optics, 170 bands, k·p interpolation between the k-points): 28 s on 16 vCPUs (AMD EPYC).", "r²SCAN+rVV10 single point with independent-particle optics (40 atoms, 48 k-points, 1 k-point for the optics, 53 empty bands): 22 s on 16 vCPUs (AMD EPYC).", "Together these used 26 vCPU-minutes."]}}